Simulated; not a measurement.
{"formula": "Ta2N3", "space_group": "Pnma", "property": "lattice thermal conductivity", "of": {"temperature_K": 300}, "method": {"name": "harmonic phonons by finite displacements in r²SCAN", "program": "Our DFT code for the forces and phonopy 4.13 for the interpolation, with our own scripts for the force constants and sums", "known_error": "In our tests of r²SCAN, 11 of 136 crystals with a measured structure had an imaginary mode, and in 7 crystals whose lowest mode was at 20i to 73i cm⁻¹, VASP's lay within 9 cm⁻¹ of it."}, "notes": ["The electrons are smeared by 0.15 eV, which weakens any anomaly that comes from the Fermi surface.", "In a metal an imaginary mode can depend on the functional: in our test on a compound without moments, one of about 70i cm⁻¹ in r²SCAN was a real 75 in PBEsol.", "The k-points can move a metal's low modes far: in our tests a denser mesh raised one by half in one metal, and made a large imaginary one real in another.", "Wavevectors q are in the reciprocal axes of the conventional cell.", "The values leave out spin–orbit coupling."], "caution": "Some of these results are doubtful; see the notes after them.", "structure": {"cell": {"a": 8.19, "b": 2.981, "c": 8.148}, "sites": [["Ta", "4c", 0.021, 0.25, 0.1869], ["Ta", "4c", 0.1938, 0.25, 0.5051], ["N", "4c", 0.121, 0.25, 0.9515], ["N", "4c", 0.2802, 0.25, 0.1998], ["N", "4c", 0.4535, 0.25, 0.8747]], "relaxed_in": "r²SCAN", "starting_structure": "a calculated one from the Materials Cloud three-dimensional crystals database, as copied in the data set Massive Atomic Diversity"}, "values": {"conductivity_W_per_m_K": null}, "ground_state": {"method": "r²SCAN", "program": "our DFT code", "energy_above_hull_meV_per_atom": 55, "magnetic_order": "none"}, "notes_on_the_results": {"notes": ["No conductivity was calculated, since the Boltzmann equation needs every phonon to be real.", "The imaginary modes weren't calculated again with more k-points, although too few can make one where the bands are steep.", "There are imaginary modes at 2 of the 9 wavevectors that were calculated. The lowest calculated mode is 117i cm⁻¹ at q = (0, 1/2, 0). It has 95% of its kinetic energy on Ta. Ta moves furthest. So the crystal, as calculated, would distort at 0 K, unless zero-point motion prevents it. Heat can make such a structure stable, which harmonic phonons can't show."]}, "run_times": {"this_property": ["Our DFT code, r²SCAN single point (20 atoms, 256 k-points): 34 s on 4 vCPUs (AMD EPYC).", "Our DFT code, r²SCAN single point, 112 runs: from 19 s (20 atoms, 256 k-points) to 3.1 min (80 atoms, 64 k-points) on 16 vCPUs (AMD EPYC), summing to 2.3 h.", "phonopy, phonon spectrum and thermal properties from given force constants (20 atoms): 2 s on 4 vCPUs (Intel Xeon).", "phonopy, phonon density of states from given force constants (20 atoms): 2 s on 4 vCPUs (Intel Xeon).", "Together these used 37 vCPU-hours."]}}